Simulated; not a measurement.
{"formula": "Er3Ga5", "space_group": "Pnma", "property": "plasma frequency and Fermi velocity", "method": {"name": "r²SCAN", "program": "Our DFT code and BoltzTraP2 26.3.1", "known_error": "In our tests on 28 metals, its plasma frequencies missed the measured ones by 13% in the median and were mostly too high, most of all in the magnets Fe and FeSn, at 1.7 and 2.6 times the measured."}, "notes": ["BoltzTraP2 interpolated the bands from 2826 irreducible k-points. The sums over the Fermi surface are at 300 K, without spin–orbit coupling. The plasma frequency is Drude's, unscreened. All electrons are taken to have one mean free path λ, which isn't calculated. Correlations that make electrons heavier are left out.", "The remaining notes are on the crystal's structure and ground state.", "Er is calculated as trivalent, with its 4f electrons held in the core, so their moment and levels are left out. Its PAW file is pslibrary's, regenerated with an added f projector that was set by agreement with VASP."], "structure": {"cell": {"a": 11.28, "b": 9.525, "c": 6.045}, "sites": [["Er", "4c", 0.0767, 0.25, 0.1506], ["Er", "8d", 0.1485, 0.5115, 0.6101], ["Ga", "4c", 0.0058, 0.25, 0.6272], ["Ga", "4c", 0.2519, 0.25, 0.8209], ["Ga", "4c", 0.3013, 0.25, 0.4009], ["Ga", "8d", 0.0898, 0.5538, 0.1273]], "relaxed_in": "r²SCAN", "starting_structure": "a calculated one from the Materials Project"}, "values": {"plasma_frequency_eV": 2.51, "rms_fermi_velocity_1e5_m_per_s": 3.27, "resistivity_times_mean_free_path_1e-16_ohm_m2": 28.2, "lowest_plasma_frequency_eV": 2.28, "highest_plasma_frequency_eV": 2.74, "resistivity_times_mean_free_path_along_best_axis_1e-16_ohm_m2": 24.5, "resistivity_times_mean_free_path_along_worst_axis_1e-16_ohm_m2": 33.5}, "ground_state": {"method": "r²SCAN", "program": "our DFT code", "energy_above_hull_meV_per_atom": 7, "magnetic_order_without_4f_moments": "none"}, "notes_on_the_results": {"notes": ["The plasma frequency is 2.74 eV along b, 2.48 along a and 2.28 along c, with a root mean square of 2.51. On their own k-mesh, these sums have 0.46 states per eV and atom at the Fermi level.", "The resistivity times λ is 24.5 × 10⁻¹⁶ Ω m² along b, 28.0 along a and 33.5 along c, with a harmonic mean of 28.2.", "The remaining notes are on the crystal's structure and ground state.", "An estimate puts this formula's other structure higher. It rests on a stored DFT result in VASP's r²SCAN, shifted by a fit to the scale of our DFT code's r²SCAN. Only the shift depends on a structure that a learned potential relaxed."]}, "run_times": {"this_property": ["Our DFT code, r²SCAN single point with band energies, 13 runs (32 atoms, 72 k-points): from 41 s (bands at 30 k-points) to 6.3 min (bands at 320 k-points) on 16 vCPUs, summing to 37 min.", "BoltzTraP2, band interpolation and Boltzmann transport, 6 runs (32 atoms, 10 bands): from 3 s (30 irreducible k-points) to 45 s (2,826 irreducible k-points) on 4 vCPUs (Intel Xeon), summing to 69 s.", "Together these used 10 vCPU-hours."]}}